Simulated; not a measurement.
{"formula": "V2CTe2", "space_group": "R-3m", "property": "electric field gradients and quadrupole couplings", "method": {"name": "r²SCAN+rVV10", "program": "dft", "known_error": "In our tests on 74 crystals, 83 quadrupole couplings of various elements lay typically 10% from the measured ones, and within 25% four times in five, though small ones can be far off."}, "notes": ["The gradients are for atoms at rest. Vzz is the tensor's principal value of largest size. A coupling is the size of eQVzz/h, for the isotope's tabulated quadrupole moment Q (Stone, IAEA, INDC(NDS)-0833, 2021).", "Spin–orbit coupling is left out, which can move the gradients at and beside Te. In our tests it moved some heavy elements' by next to nothing, and Bi's in Bi₂Se₃ by over half."], "caution": "Some of these results are doubtful; see the notes after them.", "values": {"sites": {"V": {"Vzz_1e21_V_per_m2": 0.59, "asymmetry": 0.0, "Vzz_axis": "along c", "isotope": "51V", "quadrupole_coupling_size_MHz": 0.74, "highest_NQR_line_MHz": 0.159}, "C": {"Vzz_1e21_V_per_m2": 0.29, "asymmetry": 0.0}, "Te": {"Vzz_1e21_V_per_m2": -26.0, "asymmetry": 0.0}}}, "structure": {"cell": {"a": 3.247, "c": 29.212}, "sites": [["V", "6c", 0, 0, 0.3672], ["C", "3a", 0, 0, 0], ["Te", "6c", 0, 0, 0.2327]], "relaxed_in": "r²SCAN+rVV10", "starting_structure": "a guess, made by putting other elements into a structure that a learned potential had relaxed, and scaling its cell"}, "ground_state": {"method": "r²SCAN+rVV10", "program": "dft", "energy_above_hull_meV_per_atom": 156, "magnetic_order": "none"}, "notes_on_the_results": {"notes": ["By Löwdin's projections, V's d orbitals hold 3.91 electrons, and dxy + dx²−y² − (dxz + dyz)/2 − dz² is +0.01, with z along the axis of Vzz. These counts move charge from anions to cations, so they compare only between sites with like neighbours, and to about 0.03 electron. A positive imbalance makes Vzz more positive, but uneven p orbitals, which aren't counted, often outweigh it.", "At C and Te, a coarser mesh of k-points may change the gradient by up to a quarter, or by 0.04 × 10²¹ V/m² where it is small."]}, "run_times": {"this_property": ["r²SCAN+rVV10 single point with electric field gradients, 2 runs (5 atoms): 8 s (2,700 k-points) and 9 s (5,292 k-points) on 16 vCPUs (AMD EPYC).", "r²SCAN+rVV10 single point (5 atoms, 1,024 k-points): 13 s on 4 vCPUs (AMD EPYC).", "Together these used 5.4 vCPU-minutes."]}}